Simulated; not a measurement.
{"formula": "Ba8AlSn2", "space_group": "C2/m", "property": "orbital make-up of the electronic states", "method": {"name": "r²SCAN, with Löwdin's projections of the states", "program": "our DFT code", "known_error": "In our tests on 61 crystals, our DFT code and VASP agreed within 0.05 eV on a centre and 1 point on a share nine times in ten, but another choice of orbitals often changes a share by 10 to 60% of itself, and typically moves a centre by 0.1 eV, or by 0.3 for an early metal's d and 0.7 for a metal's p."}, "notes": ["Our DFT code projects the states on free atoms' orbitals, made orthogonal by Löwdin's method, and our own script averages over energy, so counts and shares are approximate.", "A shell's centre is the mean energy of the middle 80% of its filled states, over all its element's atoms, and its marks are the means around their 10% and 90% points. Its count includes its share of the bonds, so a formally empty shell has one too.", "Energies are from the Fermi level, and states are counted down to −17 eV. A shell may have gaps between its marks, so its centre is a mean and needn't be a level. Weight in a distant band can pull a mark far out, and the centre too.", "Densities of states are of both spins, and are converged to about 5%, except beside narrow peaks and in dips. Those at the Fermi level are averaged over about 0.1 eV, so beside a steep edge they take in its tail.", "The rest of the states lies in shells that aren't named, such as most elements' outer s, or in no orbital, as between the atoms. Most metals' empty p shells aren't projected on, so their neighbours' counts and shares take in part of that weight.", "The empty d shell of Ba is projected on for the shares, and not for the counts.", "The d shell of Ba is wide enough to take in part of the neighbours' states, so its weight at the Fermi level can be too high.", "These states are calculated without spin–orbit coupling, which would split Ba 5p and Sn 5p."], "caution": "The crystal's structure or ground state is in some doubt; see the notes after the results.", "structure": {"cell": {"a": 21.688, "b": 5.953, "c": 8.167, "beta": 104.13}, "sites": [["Ba", "4i", 0.0932, 0, 0.4413], ["Ba", "4i", 0.1609, 0, 0.9532], ["Ba", "4i", 0.2921, 0, 0.695], ["Ba", "4i", 0.4682, 0, 0.2025], ["Al", "2a", 0, 0, 0], ["Sn", "4i", 0.3076, 0, 0.2796]], "relaxed_in": "r²SCAN", "starting_structure": "a calculated one from the Alexandria database"}, "values": {"filled_shells": {"Ba 5p": {"electrons_per_atom": 6.0, "centre_eV": -14.66, "lower_mark_eV": -15.0, "upper_mark_eV": -14.3}, "Al 3p": {"electrons_per_atom": 3.4, "centre_eV": -0.92, "lower_mark_eV": -2.9, "upper_mark_eV": -0.4}, "Sn 5s": {"electrons_per_atom": 1.7, "centre_eV": -6.82, "lower_mark_eV": -7.0, "upper_mark_eV": -6.5}, "Sn 5p": {"electrons_per_atom": 4.3, "centre_eV": -1.48, "lower_mark_eV": -2.2, "upper_mark_eV": -0.9}}, "states_at_the_fermi_level_per_eV_per_atom": 0.29, "mean_states_per_eV_per_atom_in_ranges_from_the_fermi_level": {"−1.5 to 0 eV": 0.84, "−0.3 to 0 eV": 0.33, "0 to 0.3 eV": 0.78, "0 to 1.5 eV": 1.31}, "shares_at_the_fermi_level_percent": {"Ba 5d": 74, "Al 3p": 6, "Sn 5p": 4, "Sn 5s": 1, "the rest": 15}, "states_at_the_fermi_level_per_eV_per_atom_of_its_element": {"Ba 5d": 0.3, "Al 3p": 0.19, "Sn 5s": 0.014, "Sn 5p": 0.057}}, "ground_state": {"method": "r²SCAN", "program": "our DFT code", "energy_above_hull_meV_per_atom": 41, "magnetic_order": "antiferromagnetic"}, "notes_on_the_results": {"notes": ["Within 1.5 eV of the Fermi level the density of states, per eV and atom and averaged over about 0.1 eV, is highest (1.62) at +1.30 eV. Within 1.5 eV of the Fermi level it is lowest (0.26) at −0.05 eV.", "The remaining notes are on the crystal's structure and ground state.", "DFT often gives a metal weak moments that the real one lacks, so this one's may not be real."]}, "run_times": {"this_property": ["Our DFT code, r²SCAN single point with density of states, 2 runs (22 atoms, 90 k-points, 352-point k-mesh for the density of states, spin-polarised): 18 to 20 min each on 16 vCPUs (AMD EPYC).", "Our DFT code, r²SCAN single point with density of states, 2 runs (22 atoms, 90 k-points, 352-point k-mesh for the density of states, spin-polarised): 9.8 to 11 min each on 32 vCPUs (AMD EPYC).", "Our DFT code, r²SCAN single point with density of states, with its SCF unconverged, 2 runs (22 atoms, 90 k-points, 352-point k-mesh for the density of states, spin-polarised): 10 to 18 min each on 16 vCPUs.", "Together these used 29 vCPU-hours.", "Of these, the runs added for the analysis of the shells (methods run: r²SCAN) used 16 vCPU-hours.", "Of these, the runs added for the analysis of the Fermi level (methods run: r²SCAN) used 13 vCPU-hours.", "A calculation may also rest on runs that weren't added for it."]}}